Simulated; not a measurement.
{"property": "capture of carriers at a defect's level", "host": "wurtzite ZnO", "formula": "ZnO", "space_group": "P6_3mc", "defect": "F on a site of O next to a vacancy of Zn", "symbol": "F_O–v_Zn", "level": "(0/-1)", "series": ["Capture at the levels of F_O–v_Zn in wurtzite ZnO", "Capture at the (0/-1) level of F_O in wurtzite ZnO, alone and with a neighbouring defect", "Capture at the (0/-1) level of v_Zn in wurtzite ZnO, alone and with a neighbouring defect"], "method": "Every value is calculated by DFT, and not measured, in our plane-wave PAW DFT code. Each is under its method's name: the screened hybrid HSE06; DD-r²SCAN, which is r²SCAN with a share of 1/ε∞ = 0.229 of unscreened exact exchange; the middle-range hybrid HISS; or plain r²SCAN, whose gap is too narrow. The cell has 140 sites, on r²SCAN's lattice, with one mean-value k-point and smooth cutoffs centred on 510 eV (HSE06 and HISS) and 570 eV (DD-r²SCAN and r²SCAN). Each charge's start came from a search of many sites, shapes and spins in r²SCAN and HSE06, on an earlier build. HSE06 relaxed those starts. To find two states that a downhill path joins, one charge's structure is then given the other charge and relaxed. Each method relaxed both states at those spins, and followed each along the line through the minima, with closed shells kept unpolarised. Lower electronic states were searched for at both minima's structures, and not at the other points. The points take a looser SCF tolerance than the default, which moved a test's energy by under 0.2 meV. Where the carrier leaves its orbital on the defect, the difference of the two curves is extended as a straight line. Levels have Kumagai and Oba's correction (Phys. Rev. B 89, 195205), and count from that method's own band edges. The ions beyond the cell are added, as a second vibration that a point charge displaces, to the relaxation energies, Huang–Rhys factors, light, barriers and cross-sections. Cross-sections follow Alkauskas, Yan and Van de Walle (Phys. Rev. B 90, 075202), on each method's anharmonic curves. All take HSE06's electron–phonon coupling with the bands within 26 meV of the edge, uncorrected for the cell's charge, and a point charge's Sommerfeld factor at HSE06's harmonic mean mass. That analysis is by our own code. There is no spin–orbit coupling, dispersion term, vibrational entropy or narrowing of the gap by vibrations.", "lab_check": {"result": "This kind missed most of the marks that were set before it was compared with measurements. Only its levels passed. The figures are HSE06's, mostly for Si, Ge and GaN, and no gate oxide or silicon nitride was checked.", "levels": "Passed in HSE06 and DD-r²SCAN, and missed in the other two. 55 of 57 were found, and missed by 0.13 eV on average (10% of the gap), and by up to 0.67. DD-r²SCAN's missed by 0.13, HISS's by 0.18 and r²SCAN's by 0.28. Differences within a host missed by 0.14 eV, which is 90% of their mean size, though those over 0.2 eV had the right sign in 93% of pairs. The only three in oxides (Ga₂O₃ and ZnO) were all about 0.4 eV too shallow (34 to 71% of their depth). HSE06's gaps of GaN and AlN are 8% too narrow, and the other hybrids' 5 to 16% too wide. Oxides' gaps may be further off.", "relaxation_energies": "Missed. 20 were too large by 0.17 eV on average (53% of the measured mean), as an offset and not a factor, and the other hybrids' were larger still. In GaN about 0.07 eV of that comes from how the measured ones are defined. Changes within a host were good to 28%, and those over 0.1 eV had the right sign in 96% of pairs. Ten phonon energies were 37% too low, largely as they leave out the ions beyond the cell.", "light": "Missed. All 16 energies were too low, by 0.45 eV on average (17%; DD-r²SCAN's missed by 12% and HISS's by 11%) and by up to 1.3 in ZnO, though changes over 0.2 eV within a host all had the right sign. Ten widths in GaN were within 11% on average, but their order was unreliable.", "cross_sections": "Missed badly. 30 of 44 got a value. The 16 that release under three times their relaxation energy were off by a median factor of 10, and by up to 10⁵. The other 14 were off by a median factor of about 6,000, and by up to 10¹⁰ or more, nearly all too low, as were all 7 at attractive centres.", "barriers": "Missed. The cross-sections' own had a value for only 11, which missed by 0.02 eV on average, or as much as their size. Of the 16 classical barriers on the curves, 8 were under 0.1 eV, and the rest were 0.12 to 2.3 eV. So a high barrier or a small cross-section here doesn't show that the real capture is slow."}, "known_error": "A random sample, of 69 levels of 25 defects, was repeated in HSE06 in a cell about twice as large, at one k-point. In gaps over 2 eV the levels moved by 0.3% of the gap on average, the relaxation energies by 1.5% of their mean and the barriers by 5% of theirs. In narrower gaps those were 1.3%, 7% and 27%, the last mostly in a few cases. Cross-sections typically moved under twofold, but at worst by over 10⁵ (in Ge). By the later, fuller set of those repeats, about one in nine distances between the minima, and one in seven Huang–Rhys factors, moved by 10% or more. Searching 26 crossings in all coordinates changed their barriers by about 20% of their mean, and lowered 5 by over 0.1 eV. In a small cell, VASP's HSE06 repeated 172 sums of the two relaxation energies to 0.3% of their mean in the wider gaps, and to 0.5% in the narrower. In one more it ended in another electronic state, and was 55% higher. A barrier that rests on an extended curve is rough. Searching 61 defects again, with three times the random moves, found a lower state at 7 of their 183 stable charges (4%).", "definitions": "Q is the mass-weighted distance along the straight line from the higher charge's minimum (x = 0) to the lower's (x = 1). A charge's relaxation energy is its energy at the other's structure above its own minimum. Its phonon energy is from the cell's curvature along Q about that minimum, and its Huang–Rhys factor counts the phonons in its relaxation. A barrier on the curves is the least classical energy at which the two states meet, with the carrier at its band's edge. Tunnelling or a crossing off the line can make a real activation energy far lower, and a repulsive centre's field adds to it. Marcus's is (released − λ)²/4λ, for the mean relaxation energy λ, where the two are within twofold. A capture is inverted if it releases more than the final charge's relaxation energy. Light's energies are vertical ones, between the level and that band's edge. They're given where they lie in the gap and both charges keep the carrier on the defect, and don't show that it glows. A width is at half height, for a Gaussian. It takes one vibration along the line for all those in the cell, and so is narrower than they would give wherever soft and stiff ones both take part. A cross-section is for direct capture by many phonons alone, into one final structure, and is the coefficient over √(3kT/m), with the density-of-states mass. It leaves out capture through excited or hydrogen-like states, other vibrations, Auger capture and light, so a real one can be far larger. The carrier is taken to be in its band, though many oxides trap holes by themselves. A host's atom between the sites, with an empty site beside it, has sometimes just swung aside by about 1 Å, with its bonds whole. A small v is a vacancy.", "notes_with_values_in_HSE06_unless_they_name_another_method": ["Some of these results are doubtful; see the notes after them."], "band_gap_eV": {"HSE06": 2.54, "DD-r²SCAN": 3.35, "HISS": 3.46, "r²SCAN": 1.26}, "level_above_valence_band_eV": {"HSE06": 0.77, "DD-r²SCAN": 1.27, "HISS": 1.28, "r²SCAN": 0.27}, "distance_between_the_minima_u½Å": {"HSE06": 2.48, "DD-r²SCAN": 2.65, "HISS": 2.71, "r²SCAN": 0.8}, "longest_move_of_an_atom_Å": {"HSE06": 0.15, "DD-r²SCAN": 0.17, "HISS": 0.18, "r²SCAN": 0.06}, "part_of_each_relaxation_energy_from_ions_beyond_the_cell_eV": 0.21, "states": [{"charge": 0, "net_spin_μB": 1, "structure_in_HSE06": "One F lies on a 4-fold site of O, with 3 Zn at 2.04 to 2.06 Å. A 4-fold site of Zn is empty, 2.22 Å from the F.", "relaxation_energy_eV": {"HSE06": 0.54, "DD-r²SCAN": 0.74, "HISS": 0.92, "r²SCAN": 0.26}, "phonon_energy_meV": {"HSE06": 25, "DD-r²SCAN": 26, "HISS": 28, "r²SCAN": 26}, "Huang_Rhys_factor": {"HSE06": 17.0, "DD-r²SCAN": 23.0, "HISS": 29.0, "r²SCAN": 4.9}}, {"charge": -1, "net_spin_μB": 0, "structure_in_HSE06": "One F lies on a 4-fold site of O, with 3 Zn at 2.04 to 2.06 Å. A 4-fold site of Zn is empty, 2.24 Å from the F.", "relaxation_energy_eV": {"HSE06": 0.86, "DD-r²SCAN": 0.98, "HISS": 1.08, "r²SCAN": 0.28}, "phonon_energy_meV": {"HSE06": 31, "DD-r²SCAN": 32, "HISS": 34, "r²SCAN": 30}, "Huang_Rhys_factor": {"HSE06": 24.0, "DD-r²SCAN": 27.0, "HISS": 29.0, "r²SCAN": 5.3}}], "electron_capture": {"reaction": "F_O–v_Zn(0) + e⁻ → F_O–v_Zn(-1)", "centre": "neutral", "energy_released_eV": {"HSE06": 1.78, "DD-r²SCAN": 2.08, "HISS": 2.18, "r²SCAN": 0.99}, "Marcus's_barrier_eV": {"HSE06": 0.41, "DD-r²SCAN": 0.43, "HISS": 0.35, "r²SCAN": 0.49}, "emitted_light_eV": {"HSE06": 0.92, "DD-r²SCAN": 1.1, "HISS": 1.09, "r²SCAN": 0.72}, "its_width_at_0_K_eV": {"HSE06": 0.45, "DD-r²SCAN": 0.46, "HISS": 0.48, "r²SCAN": 0.31}, "absorbed_light_that_frees_the_carrier_eV": {"HSE06": 2.32, "DD-r²SCAN": 2.82, "HISS": 3.1, "r²SCAN": 1.25}, "direct_multiphonon_cross_section_at_300_K_cm²": {"HSE06": 8.4e-19, "DD-r²SCAN": 1.3e-19, "HISS": 2.2e-19, "r²SCAN": 2.6e-20}, "its_range_among_the_hybrids_in_decades": 0.8, "in_HSE06": {"coupling_eV_per_u½Å": 0.0045, "coupling_taken_at": "F_O–v_Zn(-1)", "Sommerfeld_factor_at_300_K": 1.0, "coefficient_at_300_K_cm³_per_s": 2e-11, "cross_section_cm²": {"150 K": 1.6e-19, "450 K": 2.6e-18}, "its_activation_energy_near_300_K_eV": 0.07}}, "hole_capture": {"reaction": "F_O–v_Zn(-1) + h⁺ → F_O–v_Zn(0)", "centre": "attractive", "energy_released_eV": {"HSE06": 0.77, "DD-r²SCAN": 1.27, "HISS": 1.28, "r²SCAN": 0.27}, "barrier_rests_on_an_extended_curve_in": "HSE06, DD-r²SCAN and HISS", "barrier_on_the_curves_eV": {"HSE06": 0.04, "DD-r²SCAN": 0.09, "HISS": 0.05, "r²SCAN": 0.0}, "Marcus's_barrier_eV": {"HSE06": 0.0, "DD-r²SCAN": 0.05, "HISS": 0.02, "r²SCAN": 0.0}, "emitted_light_eV": {"HSE06": 0.22, "DD-r²SCAN": 0.53, "HISS": 0.37}, "absorbed_light_that_frees_the_carrier_eV": {"HSE06": 1.63, "DD-r²SCAN": 2.25, "HISS": 2.37, "r²SCAN": 0.54}, "doubts_on_the_cross_section": "A value over 2.5e-14 cm² passes what s-wave scattering allows at 300 K, so it only shows that the capture is very fast.", "direct_multiphonon_cross_section_at_300_K_cm²": {"HSE06": 5.4e-13, "DD-r²SCAN": 1.4e-13, "HISS": 3.8e-13, "r²SCAN": 2.1e-13}, "its_range_among_the_hybrids_in_decades": 0.6, "in_HSE06": {"coupling_eV_per_u½Å": 0.058, "coupling_taken_at": "F_O–v_Zn(0)", "Sommerfeld_factor_at_300_K": 15.0, "coefficient_at_300_K_cm³_per_s": 4.9e-06, "cross_section_cm²": {"150 K": 9.4e-13, "450 K": 4.2e-13}, "its_activation_energy_near_300_K_eV": -0.02}}, "agreement_between_methods": {"the_level_lies": {"in the gap's lower half": "HSE06, DD-r²SCAN, HISS and r²SCAN"}, "the_lower_barrier_on_the_curves_is": {"the hole's": "HSE06, DD-r²SCAN, HISS and r²SCAN"}, "the_electron's_capture_is": {"inverted": "HSE06, DD-r²SCAN, HISS and r²SCAN"}, "the_hole's_capture_is": {"inverted": "HSE06, DD-r²SCAN, HISS and r²SCAN"}, "range_of_λ_among_the_hybrids_as_percent_of_its_mean": 35}, "atoms_in_HSE06": {"orbital_that_takes_the_carrier": "By Löwdin's projections at x = 0.5 and one k-point, which can make like atoms differ, it has 66% on O3 (mostly p), and 5% on the half of the atoms that is furthest from the defect.", "bonds_and_near_distances_that_change_most_Å_from_0_to_-1": ["O1–O2 3.449 → 3.580", "Zn4–O3 2.006 → 1.884", "O3–Zn5 1.998 → 1.878", "Zn6–O3 2.002 → 1.884", "O2–F1 3.543 → 3.648", "O1–F1 3.543 → 3.608", "Zn6–O6 1.962 → 2.020", "Zn5–O5 1.954 → 2.007", "O4–Zn4 1.929 → 1.981"], "shortest_distances_between_a_vacancy's_neighbours_Å": ["O–O 3.45 → 3.58 (3.21 in the perfect crystal)", "O–O 3.54 → 3.53 (3.24 in the perfect crystal)", "O–O 3.53 → 3.57 (3.21 in the perfect crystal)", "O–F 3.54 → 3.61 (3.24 in the perfect crystal)", "O–F 3.54 → 3.65 (3.21 in the perfect crystal)", "O–F 3.65 → 3.59 (3.24 in the perfect crystal)"], "columns": "atom | place at x = 0, in Å from the defect's middle | move to x = 1, in Å | moments at x = 0 and 1, in μB | Bader charges likewise", "nearest_atoms": ["F1 | -0.91 0.53 -0.36 | -0.02 0.01 0.00 | 0.00 0.00 | -0.80 -0.79", "Zn1 | -0.72 2.41 0.41 | 0.02 0.00 -0.01 | 0.00 0.00 | 1.34 1.33", "Zn2 | -2.43 -0.60 0.40 | 0.00 0.00 0.00 | 0.00 0.00 | 1.34 1.33", "Zn3 | -0.71 0.39 -2.40 | 0.03 0.00 0.01 | 0.00 0.00 | 1.34 1.34", "O1 | 0.92 -2.50 -0.32 | -0.02 -0.07 -0.01 | 0.01 0.00 | -1.28 -1.29", "O2 | 0.92 -0.51 2.49 | -0.02 -0.02 0.12 | 0.01 0.00 | -1.28 -1.30", "O3 | 2.74 0.53 -0.35 | -0.08 -0.03 0.04 | 0.81 0.00 | -0.78 -1.29", "O4 | 0.90 -0.54 -2.90 | 0.02 0.00 -0.01 | 0.01 0.00 | -1.29 -1.30", "Zn4 | 2.50 0.38 -2.34 | 0.01 0.01 0.15 | 0.02 0.00 | 1.32 1.30", "Zn5 | 2.51 2.35 0.42 | 0.02 -0.11 -0.05 | 0.02 0.00 | 1.32 1.30", "Zn6 | 4.21 -0.60 0.41 | -0.11 0.08 -0.05 | 0.02 0.00 | 1.32 1.30", "O5 | 4.14 3.19 -0.27 | 0.02 0.04 0.01 | 0.03 0.00 | -1.29 -1.31", "O6 | 5.76 0.40 -0.27 | 0.03 -0.01 0.01 | 0.03 0.00 | -1.30 -1.31"]}, "curves_in_HSE06": {"columns": "x | Q in u½Å | the cell's energy in eV above its own minimum, of F_O–v_Zn(0) | of F_O–v_Zn(-1). Brackets mark a point that the curve leaves out, as one charge's electrons are changing their state there or before it, and a dash one that wasn't obtained.", "points": ["-2.43 | -6.03 | 2.586 | 6.000", "-1.76 | -4.37 | 1.389 | 4.224", "-1.15 | -2.84 | 0.597 | 2.717", "-0.58 | -1.43 | 0.150 | 1.543", "0.00 | 0.00 | 0.000 | 0.655", "0.25 | 0.62 | 0.027 | 0.377", "0.50 | 1.24 | 0.103 | 0.171", "0.75 | 1.86 | 0.212 | 0.044", "1.00 | 2.48 | 0.333 | 0.000", "1.45 | 3.59 | (0.575) | 0.151", "1.89 | 4.68 | – | 0.616", "2.32 | 5.74 | – | 1.416", "2.76 | 6.83 | – | 2.619"]}, "host_crystal": {"primitive_cell_Å": ["3.2354 0.0000 0.0000", "-1.6177 2.8020 0.0000", "0.0000 0.0000 5.2115"], "supercell_matrix": [[2, 4, -1], [1, -3, -1], [-4, -3, -1]], "nearest_image_Å": 12.4, "means_over_directions_in_r²SCAN": {"optical_permittivity": 4.36, "static_permittivity": 9.08, "mean_longitudinal_optical_phonon_meV": 70}, "masses_of_one_band_and_valley_in_HSE06": {"electron": {"density_of_states": 0.25, "harmonic_mean": 0.25}, "hole": {"density_of_states": 1.7, "harmonic_mean": 0.7}}}, "notes_on_the_results": {"notes_with_values_in_HSE06_unless_they_name_another_method": ["In DD-r²SCAN the carrier changes its orbital on the defect between the minima. The curves keep to one orbital, so barriers beyond that change are less sure."]}, "run_times": ["HSE06 relaxation and search for lower electronic states in our DFT code, 3 runs (139 atoms): 21 to 24 s each on one H100.", "HSE06 in our DFT code: both charges' relaxations, the points of both curves, and the searches for lower electronic states (139 atoms): 158 s on one H100.", "HSE06 relaxation of the perfect supercell, and band edges in the primitive cell, in our DFT code (140 atoms): 13 s on one H200.", "HSE06 electron–phonon couplings with the band edges in our DFT code (139 atoms): 113 s on one H100.", "DD-r²SCAN in our DFT code: both charges' relaxations, the points of both curves, and the searches for lower electronic states (139 atoms): 230 s on one H100.", "DD-r²SCAN relaxation of the perfect supercell, and band edges in the primitive cell, in our DFT code (140 atoms): 16 s on one H100.", "HISS in our DFT code: both charges' relaxations, the points of both curves, and the searches for lower electronic states (139 atoms): 201 s on one H100.", "HISS relaxation of the perfect supercell, and band edges in the primitive cell, in our DFT code (140 atoms): 26 s on one H200.", "r²SCAN in our DFT code: both charges' relaxations, the points of both curves, and the searches for lower electronic states (139 atoms): 694 s on 32 vCPUs (Intel Xeon 6975P-C).", "r²SCAN relaxation of the perfect supercell, and band edges in the primitive cell, in our DFT code (140 atoms): 19 s on 32 vCPUs (AMD EPYC 9755)."]}